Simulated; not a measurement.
{"formula": "GeNb2O6", "space_group": "Cc", "property": "refractive index and optical absorption", "method": {"name": "r²SCAN by independent particles, moved to HSE06's gap, without excitons, local fields, phonons or spin–orbit coupling", "program": "dft", "known_error": "In our tests on 54 crystals with direct gaps over 1.2 eV, it missed the refractive index measured below the gap by 3% on average, while Abbe numbers were about a quarter too high, and absorption near the edge was often only half the measured."}, "notes": ["The onsets share the error of HSE06's gap. In our tests on 25 oxides of early transition metals to which it gave 2 to 4 eV, HSE06 missed the measured gap, mostly an edge of absorption, by 0.4 eV on average, and was usually too wide.", "Coordinates of k are in the reciprocal axes of the conventional cell.", "The remaining notes are on the crystal's structure and ground state.", "The gap in r²SCAN is typically 20 to 30% too narrow, by our tests."], "values": {"refractive_index_at_long_wavelengths": 2.37, "electronic_permittivity": 5.62, "refractive_index_at_589_nm": 2.52, "refractive_index_at_589_nm_by_polarisation": {"at 30° from c": 2.43, "along b": 2.48, "at 30° from a": 2.64}, "birefringence_at_long_wavelengths": 0.138, "birefringence_at_589_nm": 0.215, "abbe_number": null, "onset_of_direct_absorption_at_1_per_μm_eV": 2.75, "onset_above_band_gap_eV": 0.06, "onset_of_direct_absorption_at_10_per_μm_eV": 3.03, "direct_absorption_at_589_nm_per_μm": 0, "efficiency_of_an_ideal_solar_cell_0.5_μm_thick_by_direct_absorption_percent": 7.6}, "structure": {"cell": {"a": 16.863, "b": 4.877, "c": 5.574, "beta": 90}, "sites": [["Ge", "4a", 0, 0.1894, 0], ["Nb", "4a", 0.1627, 0.2457, 0.3804], ["Nb", "4a", 0.3255, 0.2567, 0.0233], ["O", "4a", 0.0599, 0.0771, 0.2945], ["O", "4a", 0.1321, 0.4588, 0.6308], ["O", "4a", 0.2084, 0.0611, 0.0457], ["O", "4a", 0.2714, 0.4372, 0.3423], ["O", "4a", 0.3483, 0.0415, 0.7599], ["O", "4a", 0.4214, 0.4251, 0.0756]], "relaxed_in": "r²SCAN", "starting_structure": "a guess, made by putting other elements into another crystal's structure, and relaxing or resizing it with learned potentials"}, "ground_state": {"method": "r²SCAN", "program": "dft", "energy_above_hull_meV_per_atom": 17, "magnetic_order": "none"}, "notes_on_the_results": {"notes": ["Every transition is moved up by 0.63 eV, which makes the least direct gap 2.75 eV, as in HSE06. The band gap in HSE06 is 2.69 eV, and without phonons nothing is absorbed between the two.", "The transition across r²SCAN's least direct gap, at the zone-boundary point k = (1, 0, 0), is forbidden or nearly so: its Kane energy 2|p|²/m is under 0.01 eV. The first transition at that point whose mean Kane energy is 1 eV or more lies 0.29 eV higher.", "Some polarisation reaches 1 per μm at 2.75 eV, and at 2.92 eV all of them do, a spread of 0.18 eV.", "Up to 10 eV, the mean ε₂, smoothed, has peaks of 2.3 at 3.9 eV, 7.2 at 5.5 eV and 7.3 at 6.3 eV.", "The mean index rises by 0.1610 from 656 to 486 nm, for an Abbe number of 9.4, which doesn't count, since the crystal absorbs at or near those wavelengths.", "Sunlight (AM1.5G) offers 4.1 mA/cm² above the band gap of 2.69 eV, of which a film 500 nm thick on a mirror, with no reflection at its front, absorbs 3.5. With only the radiative loss of a perfect absorber with that gap, a film's efficiency would be 7.6%."]}, "run_times": {"this_property": ["HSE06 single point with band energies (18 atoms, 36 k-points, bands at 2 k-points): 52 s on 16 vCPUs (AMD EPYC).", "r²SCAN single point with independent-particle optics, 2 runs (18 atoms, 72 k-points): 39 s (1 k-point for the optics, 46 empty bands) and 9.1 min (72 empty bands) on 4 vCPUs (AMD EPYC).", "Together these used 53 vCPU-minutes."]}}